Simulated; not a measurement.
{"series": "Loss of NiPr2 from M(NiPr2)4 as a radical, in the gas", "what_changes": "the central atom, M", "about": "These values are gathered from the members' own records, and the series may have further members that aren't given here. A pair of members is compared in the methods that have both. The methods disagree on it if two put it in opposite orders, each by more than any stated margin, and it's otherwise too close to tell if one is within that margin. Signs are counted likewise. A percentage is null where the mean size is within the margin. Agreement between methods doesn't show that they're right.", "quantities": [{"quantity": "the reaction's enthalpy at 298 K, in kJ/mol", "methods_and_checks": [{"for": ["Ti(NiPr2)4", "Zr(NiPr2)4", "Hf(NiPr2)4", "V(NiPr2)4"], "about": "Single points, in Gaussian bases, on PBE0-D3(BJ) structures, with shared vibrational and spin–orbit terms. CCSD(T) is in a triple-zeta basis, with MP2's correction to quadruple zeta. A member may never have been made. The check that follows covers only the members that are marked as within it. On 30 measured transition metals' bond enthalpies (nearly all to F, Cl or methyl, and none of them to Zr or Hf), ωB97M-V is off by a mean of 18 kJ/mol (4.8%), and passes the marks that were set beforehand."}, {"for": ["Ge(NiPr2)4", "Sn(NiPr2)4"], "about": "Single points, in Gaussian bases, on PBE0-D3(BJ) structures, with shared vibrational and spin–orbit terms. CCSD(T) is in a triple-zeta basis, with MP2's correction to quadruple zeta. A member may never have been made. The check that follows covers only the members that are marked as within it. On 36 measured main-group bond enthalpies (nearly all to H, halogens or alkyls, and none of them to Ga or In), ωB97M-V is off by a mean of 10 kJ/mol (3.1%), and passes the marks that were set beforehand."}], "members": [{"member": "Ti(NiPr2)4", "ωB97M-V": 231.8, "PBE0-D3(BJ)": 224.0, "r²SCAN-D4": 234.5, "ωB97M(2)": 257.2}, {"member": "Zr(NiPr2)4", "note": "Without the double hybrid the functionals' values of the reaction energy still span 48 kJ/mol, and no CCSD(T) decides between them.", "ωB97M-V": 344.4, "PBE0-D3(BJ)": 318.5, "r²SCAN-D4": 296.8, "ωB97M(2)": 342.8}, {"member": "Hf(NiPr2)4", "note": "Without the double hybrid the functionals' values of the reaction energy still span 47 kJ/mol, and no CCSD(T) decides between them.", "ωB97M-V": 370.2, "PBE0-D3(BJ)": 342.4, "r²SCAN-D4": 323.0, "ωB97M(2)": 370.1}, {"member": "V(NiPr2)4", "ωB97M-V": 189.1, "PBE0-D3(BJ)": 189.8, "r²SCAN-D4": 211.8, "ωB97M(2)": 236.8}, {"member": "Ge(NiPr2)4", "ωB97M-V": 233.4, "PBE0-D3(BJ)": 208.3, "r²SCAN-D4": 179.8, "ωB97M(2)": 233.5}, {"member": "Sn(NiPr2)4", "ωB97M-V": 209.1, "PBE0-D3(BJ)": 181.0, "r²SCAN-D4": 150.4, "ωB97M(2)": 206.0}], "agreement": {"margin": 4.0, "all methods": {"on_each_member's_sign": {"agree": 6, "disagree": 0}, "on_each_pair's_order": {"agree": 12, "disagree": 2, "too_close_to_tell": 1}}, "PBE0-D3(BJ) against ωB97M-V": {"on_each_member's_sign": {"agree": 6, "disagree": 0}, "on_each_pair's_order": {"agree": 13, "disagree": 1, "too_close_to_tell": 1}, "mean_difference": -19.0, "mean_absolute_difference_as_percent_of_the_mean_size": 7.3, "mean_absolute_difference_in_changes_between_members_as_percent_of_their_mean_size": 15.6}, "r²SCAN-D4 against ωB97M-V": {"on_each_member's_sign": {"agree": 6, "disagree": 0}, "on_each_pair's_order": {"agree": 12, "disagree": 2, "too_close_to_tell": 1}, "mean_difference": -30.3, "mean_absolute_difference_as_percent_of_the_mean_size": 14.7, "mean_absolute_difference_in_changes_between_members_as_percent_of_their_mean_size": 43.9}, "ωB97M(2) against ωB97M-V": {"on_each_member's_sign": {"agree": 6, "disagree": 0}, "on_each_pair's_order": {"agree": 12, "disagree": 1, "too_close_to_tell": 2}, "mean_difference": 11.4, "mean_absolute_difference_as_percent_of_the_mean_size": 4.9, "mean_absolute_difference_in_changes_between_members_as_percent_of_their_mean_size": 25.5}}}, {"quantity": "the length of the bond that breaks, in Å", "methods_and_checks": ["Relaxed in PBE0-D3(BJ), in the DFT code. On 33 measured gas-phase bond lengths, PBE0-D3(BJ) is off by a mean of 0.009 Å (0.5%), and passes the marks that were set beforehand."], "members": [{"member": "Ti(NiPr2)4", "PBE0-D3(BJ)": 1.94}, {"member": "Zr(NiPr2)4", "PBE0-D3(BJ)": 2.088}, {"member": "Hf(NiPr2)4", "PBE0-D3(BJ)": 2.074}, {"member": "V(NiPr2)4", "PBE0-D3(BJ)": 1.896}, {"member": "Ge(NiPr2)4", "PBE0-D3(BJ)": 1.858}, {"member": "Sn(NiPr2)4", "PBE0-D3(BJ)": 2.05}]}]}